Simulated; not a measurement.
{"formula": "ScIn(AsO4)2", "space_group": "I-4m2", "property": "Pockels effect", "method": {"name": "r²SCAN perturbation theory for χ⁽²⁾, the Raman tensors, the Born charges and the vibrations at Γ, in a clamped cell at 0 K and at low optical frequency", "program": "The DFT code, with our own scripts for combining those by Veithen, Gonze and Ghosez's formula", "known_error": "In our tests on ten bulk crystals with gaps over 1.5 eV in r²SCAN, a main entry was typically 16% from the measured one and 0.6 to 1.3 times it, but three or four times off against films of AlN and GaN, and other entries were rougher."}, "notes": ["r is in Voigt's notation, with x, y and z along a, b and c. Symmetry gives the entries that aren't listed, and all change sign in the inverted crystal.", "Each largest value is over all polarisations of the light and directions of the field. The field's sense, which isn't given, is the one that makes r positive, and its parts' signs follow that.", "A field E changes the refractive index n by −n³rE/2.", "A direction in square brackets is a lattice vector's.", "The remaining notes are on the crystal's structure and ground state.", "The gap in r²SCAN is typically 20 to 30% too narrow, by our tests."], "structure": {"cell": {"a": 6.783, "c": 6.158}, "sites": [["Sc", "2a", 0, 0, 0], ["In", "2c", 0, 0.5, 0.25], ["As", "2b", 0, 0, 0.5], ["As", "2d", 0, 0.5, 0.75], ["O", "8i", 0.1831, 0, 0.6855], ["O", "8i", 0.3123, 0, 0.0701]], "relaxed_in": "r²SCAN", "starting_structure": "a calculated one from the Alexandria database"}, "values": {"largest_r_pm_per_V": 1.87, "largest_n3r_pm_per_V": 14.0, "largest_n3r_over_the_permittivity_along_the_field_pm_per_V": 1.34, "of_the_largest_r": {"light_polarised": "along [101]", "field": "at θ = 78° from z and φ = 0° from x", "electrons_part_pm_per_V": 0.36, "ions_part_pm_per_V": 1.51, "clamped_permittivity_along_the_field": 10.5, "vibrations_that_give_most": [{"frequency_cm-1": 278, "part_pm_per_V": 0.74, "kinetic_energy": "61% on Sc and 26% on O"}, {"frequency_cm-1": 136, "part_pm_per_V": 0.6, "kinetic_energy": "44% on As, 33% on In and 17% on O"}, {"frequency_cm-1": 226, "part_pm_per_V": -0.41, "kinetic_energy": "29% on O, 29% on As, 28% on In and 14% on Sc"}]}, "r_pm_per_V": {"r51": -1.83, "r13": -0.71}, "electrons_parts_pm_per_V": {"r51": -0.32, "r13": -0.37}, "ions_parts_pm_per_V": {"r51": -1.51, "r13": -0.34}, "refractive_indices_for_light_polarised": {"across c": 1.89, "along c": 2.03}}, "ground_state": {"method": "r²SCAN", "program": "dft", "energy_above_hull_meV_per_atom": 15, "magnetic_order": "none"}, "notes_on_the_results": {"notes": ["The electrons' response keeps r²SCAN's own gap, which is about 3.7 eV on its k-mesh, though a mesh can miss the band edges. The cell is clamped, as above its acoustic resonances, so the part that a piezoelectric strain adds is left out.", "The product n³r is largest for about the same light and field as r.", "The ratio of n³r to the clamped permittivity along the field is largest for about the same light and field as r."]}, "run_times": {"this_property": ["r²SCAN DFPT Raman tensors and χ⁽²⁾ with their ground state (12 atoms, 3×3×3 k-mesh, 4×4×4 k-mesh for the density and further k-points of its own for the field's response): 21 s on 16 vCPUs (AMD EPYC).", "r²SCAN DFPT Γ-point phonons, permittivity and Born charges with their ground state (12 atoms, 4×4×4 k-mesh, further k-points of its own for the field's response): 43 s on 16 vCPUs (Intel Xeon).", "Together these used 17 vCPU-minutes."]}}